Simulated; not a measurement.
{"series": "Zn(C2H5)* → Zn* + C2H5*, on the clean faces of conductors", "what_changes": "the face", "about": "These values are gathered from the members' own records, and the series may have further members that aren't given here. A pair of members is compared in the methods that have both. The methods disagree on it if two put it in opposite orders, each by more than any stated margin, and it's otherwise too close to tell if one is within that margin. Signs are counted likewise. A percentage is null where the mean size is within the margin. Agreement between methods doesn't show that they're right.", "quantities": [{"quantity": "the reaction's energy, in eV", "methods_and_checks": ["Plane-wave PAW DFT. rev-vdW-DF2 made the structures and vibrations, from starts that learned potentials proposed, and r²SCAN+rVV10, optB88-vdW and RPBE are single points on those structures. optB88-vdW is close kin to rev-vdW-DF2, so their agreement shows little, and RPBE has no dispersion, so it binds large fragments too weakly. A star marks what is adsorbed. Each fragment is alone in its cell on a clean face, where a film that grows is crowded and rough. Energies are electronic, with no zero-point energy unless they say so. Against 9 binding energies of H, O and small molecules on Ru, Rh and Ir, derived from measurements, the mean absolute error was 0.33 eV (29% of the mean size) in rev-vdW-DF2, 0.49 (43%) in r²SCAN+rVV10, 0.33 (29%) in optB88-vdW and 0.29 (25%) in RPBE. In rev-vdW-DF2, all of them were too strong. RPBE's error is mostly that of NH₃ and two alkanes, which it binds too weakly or not at all. In rev-vdW-DF2, 7 differences between them of over 0.2 eV (0.61 on average) were 25% off, and 100% had the right sign. So rev-vdW-DF2 missed our pass mark (0.2 eV and 25%, with differences under 50% off and 85% right in sign). Trends between faces are barely tested. No measured case had a halogen, a precursor or a large ligand, or was on Mo or a compound. In all 26 whole reactions that were checked against tabulated enthalpies (of metal halides, carbonyls and RuO₄), all four methods put the way from the gaseous precursor to the film too far uphill, by a mean 1.6 to 1.9 eV a molecule (47% to 57% of the mean size). Their spread doesn't show this error, and how it's shared among the steps is unknown."], "members": [{"member": "Co(0001)", "rev-vdW-DF2": -0.06, "r²SCAN+rVV10": -0.12, "optB88-vdW": 0.07, "RPBE": 0.64}, {"member": "Cu(111)", "rev-vdW-DF2": 0.59, "r²SCAN+rVV10": 0.56, "optB88-vdW": 0.61, "RPBE": 1.05}, {"member": "Ir(111)", "rev-vdW-DF2": -0.23, "r²SCAN+rVV10": -0.25, "optB88-vdW": -0.2, "RPBE": 0.22}, {"member": "Mo(110)", "rev-vdW-DF2": -0.79, "r²SCAN+rVV10": -0.82, "optB88-vdW": -0.66, "RPBE": -0.22}, {"member": "Ni(111)", "rev-vdW-DF2": 0.03, "r²SCAN+rVV10": 0.02, "optB88-vdW": 0.12, "RPBE": 0.61}, {"member": "Pt(111)", "rev-vdW-DF2": -0.35, "r²SCAN+rVV10": -0.4, "optB88-vdW": -0.32, "RPBE": 0.09}, {"member": "Rh(111)", "rev-vdW-DF2": -0.15, "r²SCAN+rVV10": -0.15, "RPBE": 0.35}, {"member": "Ru(0001)", "rev-vdW-DF2": -0.43, "r²SCAN+rVV10": -0.46, "optB88-vdW": -0.29, "RPBE": 0.16}, {"member": "W(110)", "rev-vdW-DF2": -0.72, "r²SCAN+rVV10": -0.85, "optB88-vdW": -0.55}]}, {"quantity": "the barrier, as the rise from the reactants to the highest of them, the top and the products, in eV", "methods_and_checks": ["Plane-wave PAW DFT. rev-vdW-DF2 made the structures and vibrations, from starts that learned potentials proposed, and r²SCAN+rVV10, optB88-vdW and RPBE are single points on those structures. optB88-vdW is close kin to rev-vdW-DF2, so their agreement shows little, and RPBE has no dispersion, so it binds large fragments too weakly. A star marks what is adsorbed. Each fragment is alone in its cell on a clean face, where a film that grows is crowded and rough. Energies are electronic, with no zero-point energy unless they say so. Against 15 barriers of small molecules on Ru, Rh, Ir and NiAl, derived from measurements (three are those of functionals that match molecular beams, one of them RPBE), the mean absolute error was 0.41 eV (46% of the mean size) in rev-vdW-DF2, 0.50 (55%) in r²SCAN+rVV10, 0.35 (39%) in optB88-vdW and 0.16 (18%) in RPBE. On average rev-vdW-DF2 put the 7 from the gas 0.56 eV (77%) too low, the 5 splittings on the surface 0.29 eV (31%) too low and the 3 recombinations 0.28 eV (22%) too high. In rev-vdW-DF2, 29 differences between them of over 0.2 eV (0.87 on average) were 58% off, and 86% had the right sign. So rev-vdW-DF2 missed our pass mark (0.2 eV and 25%, with differences under 50% off and 85% right in sign). RPBE met it. Trends between faces are barely tested. No measured case had a halogen, a precursor or a large ligand, or was on Mo or a silicide. In all 26 whole reactions that were checked against tabulated enthalpies (of metal halides, carbonyls and RuO₄), all four methods put the way from the gaseous precursor to the film too far uphill, by a mean 1.6 to 1.9 eV a molecule (47% to 57% of the mean size). Their spread doesn't show this error, and how it's shared among the steps is unknown."], "members": [{"member": "Co(0001)", "rev-vdW-DF2": 0.78, "r²SCAN+rVV10": 0.82, "optB88-vdW": 0.82, "RPBE": 1.28}, {"member": "Cu(111)", "rev-vdW-DF2": 0.95, "r²SCAN+rVV10": 0.9, "optB88-vdW": 0.96, "RPBE": 1.33}, {"member": "Ir(111)", "note": "On the lowest proposed path DFT found no saddle, and its start relaxed straight to the products.", "r²SCAN+rVV10": 0.11, "optB88-vdW": 0.21, "RPBE": 0.65}, {"member": "Mo(110)", "rev-vdW-DF2": 0.2, "r²SCAN+rVV10": 0.13, "optB88-vdW": 0.25, "RPBE": 0.66}, {"member": "Ni(111)", "rev-vdW-DF2": 0.73, "r²SCAN+rVV10": 0.7, "optB88-vdW": 0.75, "RPBE": 1.13}, {"member": "Pt(111)", "note": "On the lowest proposed path DFT found no saddle, and its start relaxed straight to the products.", "r²SCAN+rVV10": 0.03, "RPBE": 0.6}, {"member": "Rh(111)", "rev-vdW-DF2": 0.45, "r²SCAN+rVV10": 0.36, "optB88-vdW": 0.49, "RPBE": 0.85}, {"member": "Ru(0001)", "rev-vdW-DF2": 0.35, "r²SCAN+rVV10": 0.25, "optB88-vdW": 0.39, "RPBE": 0.75}, {"member": "W(110)", "rev-vdW-DF2": 0.22, "r²SCAN+rVV10": 0.13, "optB88-vdW": 0.28, "RPBE": 0.64}]}]}